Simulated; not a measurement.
{"series": "Ions by the loss of Me from GeMeₙ(NH2), in the gas", "what_changes": "the number of Me ligands, n", "about": "These values are gathered from the members' own records, and the series may have further members that aren't given here. A pair of members is compared in the methods that have both. The methods disagree on it if two put it in opposite orders, each by more than any stated margin, and it's otherwise too close to tell if one is within that margin. Signs are counted likewise. A percentage is null where the mean size is within the margin. Agreement between methods doesn't show that they're right.", "quantities": [{"quantity": "the threshold at 0 K of dissociative attachment, with the electron on what is lost, in eV", "methods_and_checks": ["A threshold is the least energy that an electron has to bring for the parts at rest, with no barrier or resonance calculated, and a negative one means that the step gives out energy. Single points in PySCF, in a triple-zeta basis with diffuse functions (quadruple zeta for CCSD(T)), on ωB97X-D3(BJ) structures, with a shared spin–orbit shift and, unless the value is vertical, zero-point energy. A member may never have been made. Each ion has the lowest form that any start reached. Other isomers weren't searched for, and may lie lower. Thresholds of attachment aren't checked against measurements."], "members": [{"member": "e⁻ + GeMe(NH2) → Ge(NH2) + CH3⁻", "ωB97M-V": 2.69, "PBE0-D3(BJ)": 2.75, "r²SCAN-D4": 2.67, "B2GP-PLYP-D3(BJ)": 2.75, "CCSD(T)": 2.69}, {"member": "e⁻ + GeMe2(NH2) → GeMe(NH2) + CH3⁻", "ωB97M-V": 1.38, "PBE0-D3(BJ)": 1.62, "r²SCAN-D4": 1.59, "B2GP-PLYP-D3(BJ)": 1.51, "CCSD(T)": 1.41}, {"member": "e⁻ + GeMe3(NH2) → GeMe2(NH2) + CH3⁻", "ωB97M-V": 3.27, "PBE0-D3(BJ)": 3.29, "r²SCAN-D4": 3.15, "B2GP-PLYP-D3(BJ)": 3.33, "CCSD(T)": 3.33}], "agreement": {"margin": 0.05, "all methods": {"on_each_member's_sign": {"agree": 3, "disagree": 0}, "on_each_pair's_order": {"agree": 3, "disagree": 0}}, "PBE0-D3(BJ) against ωB97M-V": {"on_each_member's_sign": {"agree": 3, "disagree": 0}, "on_each_pair's_order": {"agree": 3, "disagree": 0}, "mean_difference": 0.107, "mean_absolute_difference_as_percent_of_the_mean_size": 4.4, "mean_absolute_difference_in_changes_between_members_as_percent_of_their_mean_size": 11.6}, "r²SCAN-D4 against ωB97M-V": {"on_each_member's_sign": {"agree": 3, "disagree": 0}, "on_each_pair's_order": {"agree": 3, "disagree": 0}, "mean_difference": 0.0233, "mean_absolute_difference_as_percent_of_the_mean_size": 4.8, "mean_absolute_difference_in_changes_between_members_as_percent_of_their_mean_size": 17.5}, "B2GP-PLYP-D3(BJ) against ωB97M-V": {"on_each_member's_sign": {"agree": 3, "disagree": 0}, "on_each_pair's_order": {"agree": 3, "disagree": 0}, "mean_difference": 0.0833, "mean_absolute_difference_as_percent_of_the_mean_size": 3.4, "mean_absolute_difference_in_changes_between_members_as_percent_of_their_mean_size": 3.7}, "CCSD(T) against ωB97M-V": {"on_each_member's_sign": {"agree": 3, "disagree": 0}, "on_each_pair's_order": {"agree": 3, "disagree": 0}, "mean_difference": 0.03, "mean_absolute_difference_as_percent_of_the_mean_size": 1.2, "mean_absolute_difference_in_changes_between_members_as_percent_of_their_mean_size": 3.2}}}, {"quantity": "the threshold at 0 K of dissociative ionisation, in eV", "methods_and_checks": ["A threshold is the least energy that an electron has to bring for the parts at rest, with no barrier or resonance calculated, and a negative one means that the step gives out energy. Single points in PySCF, in a triple-zeta basis with diffuse functions (quadruple zeta for CCSD(T)), on ωB97X-D3(BJ) structures, with a shared spin–orbit shift and, unless the value is vertical, zero-point energy. A member may never have been made. Each ion has the lowest form that any start reached. Other isomers weren't searched for, and may lie lower. The check that follows covers only the members that are marked as within it. On 16 measured thresholds of dissociative ionisation (of halomethanes, three hydrides and three carbonyls), ωB97M-V is off by a mean of 0.25 eV (2.1%), which passes the limit of 3% that was set beforehand, as do its trends."], "members": [{"member": "e⁻ + GeMe(NH2) → Ge(NH2)⁺ + CH3 + 2 e⁻", "ωB97M-V": 9.5, "PBE0-D3(BJ)": 9.57, "r²SCAN-D4": 9.52, "B2GP-PLYP-D3(BJ)": 9.5, "CCSD(T)": 9.59}, {"member": "e⁻ + GeMe2(NH2) → GeMe(NH2)⁺ + CH3 + 2 e⁻", "ωB97M-V": 9.6, "PBE0-D3(BJ)": 9.6, "r²SCAN-D4": 9.5, "B2GP-PLYP-D3(BJ)": 9.57, "CCSD(T)": 9.69}, {"member": "e⁻ + GeMe3(NH2) → GeMe2(NH2)⁺ + CH3 + 2 e⁻", "ωB97M-V": 9.24, "PBE0-D3(BJ)": 9.17, "r²SCAN-D4": 9.07, "B2GP-PLYP-D3(BJ)": 9.19, "CCSD(T)": 9.33}], "agreement": {"margin": 0.05, "all methods": {"on_each_member's_sign": {"agree": 3, "disagree": 0}, "on_each_pair's_order": {"agree": 2, "disagree": 0, "too_close_to_tell": 1}}, "PBE0-D3(BJ) against ωB97M-V": {"on_each_member's_sign": {"agree": 3, "disagree": 0}, "on_each_pair's_order": {"agree": 2, "disagree": 0, "too_close_to_tell": 1}, "mean_difference": 0.0, "mean_absolute_difference_as_percent_of_the_mean_size": 0.5, "mean_absolute_difference_in_changes_between_members_as_percent_of_their_mean_size": 38.9}, "r²SCAN-D4 against ωB97M-V": {"on_each_member's_sign": {"agree": 3, "disagree": 0}, "on_each_pair's_order": {"agree": 2, "disagree": 0, "too_close_to_tell": 1}, "mean_difference": -0.0833, "mean_absolute_difference_as_percent_of_the_mean_size": 1.0, "mean_absolute_difference_in_changes_between_members_as_percent_of_their_mean_size": 52.8}, "B2GP-PLYP-D3(BJ) against ωB97M-V": {"on_each_member's_sign": {"agree": 3, "disagree": 0}, "on_each_pair's_order": {"agree": 3, "disagree": 0}, "mean_difference": -0.0267, "mean_absolute_difference_as_percent_of_the_mean_size": 0.3, "mean_absolute_difference_in_changes_between_members_as_percent_of_their_mean_size": 13.9}, "CCSD(T) against ωB97M-V": {"on_each_member's_sign": {"agree": 3, "disagree": 0}, "on_each_pair's_order": {"agree": 3, "disagree": 0}, "mean_difference": 0.09, "mean_absolute_difference_as_percent_of_the_mean_size": 1.0, "mean_absolute_difference_in_changes_between_members_as_percent_of_their_mean_size": 0.0}}}, {"quantity": "the threshold at 0 K of dissociative attachment, with the electron on what remains, in eV", "methods_and_checks": ["A threshold is the least energy that an electron has to bring for the parts at rest, with no barrier or resonance calculated, and a negative one means that the step gives out energy. Single points in PySCF, in a triple-zeta basis with diffuse functions (quadruple zeta for CCSD(T)), on ωB97X-D3(BJ) structures, with a shared spin–orbit shift and, unless the value is vertical, zero-point energy. A member may never have been made. Each ion has the lowest form that any start reached. Other isomers weren't searched for, and may lie lower. Thresholds of attachment aren't checked against measurements."], "members": [{"member": "e⁻ + GeMe(NH2) → Ge(NH2)⁻ + CH3", "ωB97M-V": 2.59, "PBE0-D3(BJ)": 2.4, "r²SCAN-D4": 2.19, "B2GP-PLYP-D3(BJ)": 2.54, "CCSD(T)": 2.51}, {"member": "e⁻ + GeMe2(NH2) → GeMe(NH2)⁻ + CH3", "ωB97M-V": 1.53, "PBE0-D3(BJ)": 1.53, "r²SCAN-D4": 1.37, "B2GP-PLYP-D3(BJ)": 1.54, "CCSD(T)": 1.49}, {"member": "e⁻ + GeMe3(NH2) → GeMe2(NH2)⁻ + CH3", "ωB97M-V": 2.09, "PBE0-D3(BJ)": 2.12, "r²SCAN-D4": 1.91, "B2GP-PLYP-D3(BJ)": 2.11, "CCSD(T)": 2.1}], "agreement": {"margin": 0.05, "all methods": {"on_each_member's_sign": {"agree": 3, "disagree": 0}, "on_each_pair's_order": {"agree": 3, "disagree": 0}}, "PBE0-D3(BJ) against ωB97M-V": {"on_each_member's_sign": {"agree": 3, "disagree": 0}, "on_each_pair's_order": {"agree": 3, "disagree": 0}, "mean_difference": -0.0533, "mean_absolute_difference_as_percent_of_the_mean_size": 3.5, "mean_absolute_difference_in_changes_between_members_as_percent_of_their_mean_size": 20.8}, "r²SCAN-D4 against ωB97M-V": {"on_each_member's_sign": {"agree": 3, "disagree": 0}, "on_each_pair's_order": {"agree": 3, "disagree": 0}, "mean_difference": -0.247, "mean_absolute_difference_as_percent_of_the_mean_size": 11.9, "mean_absolute_difference_in_changes_between_members_as_percent_of_their_mean_size": 22.6}, "B2GP-PLYP-D3(BJ) against ωB97M-V": {"on_each_member's_sign": {"agree": 3, "disagree": 0}, "on_each_pair's_order": {"agree": 3, "disagree": 0}, "mean_difference": -0.00667, "mean_absolute_difference_as_percent_of_the_mean_size": 1.3, "mean_absolute_difference_in_changes_between_members_as_percent_of_their_mean_size": 6.6}, "CCSD(T) against ωB97M-V": {"on_each_member's_sign": {"agree": 3, "disagree": 0}, "on_each_pair's_order": {"agree": 3, "disagree": 0}, "mean_difference": -0.0367, "mean_absolute_difference_as_percent_of_the_mean_size": 2.1, "mean_absolute_difference_in_changes_between_members_as_percent_of_their_mean_size": 8.5}}}]}